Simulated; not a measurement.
{"formula": "Na5MnI8", "space_group": "Cmmm", "property": "magnetic ground state among collinear orders", "method": {"name": "r²SCAN+U+rVV10 (U = 1.7 eV on Mn)", "program": "dft", "known_error": "On oxides and halides with a U in our tests, it told rightly whether a magnet has a net moment or is an antiferromagnet in 158 of 184, missed measured ordered moments by 0.3 μB on average, and gave an order to 10 of 11 that really have none. Its competing phases and elements may have used any of our builds. Put on one zero, their energies agreed within 0.13 meV per atom in nine of ten, but about one magnetic run in fifty ended in another state."}, "notes": ["The moments are spins alone, and a site's is that within a sphere whose radius is about 0.4 of its atom's shortest bond.", "A label such as I2 counts that element's sites, in the structure's order.", "The values with spin–orbit coupling rest on a further run, with no atom moved and the spins started along c. All the others leave it out.", "In our tests on five chlorides and bromides, the gap in r²SCAN with a U was up to 1.5 eV too narrow.", "With spin–orbit coupling a gap in r²SCAN+U+rVV10 is usually too narrow, so it needn't be nearer the real one than the gap without."], "caution": "Some of these results are doubtful; see the notes after them.", "values": {"magnetic_order": "ferromagnetic", "kind_of_order_is_decided_in_this_method": false, "net_moment_μB_per_formula_unit": 4.0, "magnetisation_T": 0.094, "site_moments_μB": {"Mn": 4.34, "I2": 0.03, "I3": -0.09}, "with_spin_orbit": {"sizes_of_spin_moments_μB": {"Mn": 4.37}, "net_spin_moment_μB_per_formula_unit": 4.09}, "without_it_on_the_same_k_points": {"sizes_of_spin_moments_μB": {"Mn": 4.34}, "net_spin_moment_μB_per_formula_unit": 4.0}, "list_of_orders": [{"order": "spins opposed in all of the Mn–Mn pairs at 7.71 Å and none at 8.87 Å", "energy_meV_per_magnetic_atom": -0.1}, {"order": "parallel spins", "energy_meV_per_magnetic_atom": 0}, {"order": "spins opposed in all of the Mn–Mn pairs at 7.71 Å and all at 8.87 Å", "energy_meV_per_magnetic_atom": 0.3}, {"order": "spins opposed in half of the Mn–Mn pairs at 7.71 Å and none at 8.87 Å", "energy_meV_per_magnetic_atom": 0.6}]}, "structure": {"cell": {"a": 8.807, "b": 12.659, "c": 8.865}, "sites": [["Na", "2a", 0, 0, 0], ["Na", "8m", 0.25, 0.25, 0.2482], ["Mn", "2d", 0, 0, 0.5], ["I", "4i", 0, 0.2612, 0], ["I", "4j", 0, 0.2377, 0.5], ["I", "8o", 0.227, 0, 0.2798]], "relaxed_in": "r²SCAN+U+rVV10 (U = 1.7 eV on Mn)", "starting_structure": "a calculated one, made by putting other elements into a structure from the Materials Project or the Crystallography Open Database and relaxing it with the learned potential PET-OMat"}, "ground_state": {"method": "r²SCAN+U+rVV10", "program": "dft", "energy_above_hull_meV_per_atom": 60}, "notes_on_the_results": {"notes": ["By their coarse meshes of k-points, the list's energies can be several meV off.", "The magnetic order is undecided, since the lowest states are too close to rank with confidence. One of them has opposed spins and no net moment, and the values are for another.", "This is the lowest state found from six collinear starts. The list's distances and energies, per Mn, are from rougher runs with fewer k-points, on the structure relaxed from parallel spins. With the full k-points, and relaxed only where that promised a gain, the best other state lies within 0.1 meV per Mn of it. The list leaves out further states, from +1.5 up.", "The electrons with a U may settle in several states, and this is the lowest that a search found in this cell."]}}